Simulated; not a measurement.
{"step": "Al(CH3)Cl* → AlCl* + CH3*", "face": "D0₂₃-ZrAl₃(110)", "about": "Part of a network of reactions for the thermal atomic layer deposition of ZrAl3 on itself. The slab was cut from the crystal at rev-vdW-DF2's lattice (a = 4.007, c = 17.296 Å), and is 8.6 Å thick, with its lowest 57% of atoms held and Al outermost. In rev-vdW-DF2 it had the lowest surface energy of 26 endings of 5 low-index faces that aren't polar, each in its smallest cell, at chemical potentials midway between those of the film's equilibria with its two neighbouring solids. In rev-vdW-DF2's tests of this slab with Cl, CO and an adatom, a finer k-mesh than the energies' moved an energy of adsorption by up to 0.03 eV (1.9%), a wider cell (where the site was the same) by 0.01 eV (0.7%), and more held layers by 0.05 eV (3.6%), where the percentages are of those energies' mean size. The film is taken to be this form of the crystal, though it may grow in another, or be amorphous.", "method": "Plane-wave PAW DFT in our DFT code. rev-vdW-DF2 made the structures and vibrations, from starts that learned potentials proposed, and r²SCAN+rVV10, optB88-vdW and RPBE are single points on those structures. optB88-vdW is close kin to rev-vdW-DF2, so their agreement shows little, and RPBE has no dispersion, so it binds large fragments too weakly. A star marks what is adsorbed. Each fragment is alone in its cell on a clean face, where a film that grows is crowded and rough. Energies are electronic, with no zero-point energy unless they say so. The slab is Al66Zr18, with its lowest 48 atoms held, in a cell of 1.47 nm² by 25 Å, with a dipole correction. Its k-mesh is 2×2 shifted for structures and 3×3 shifted for energies, which are extrapolated from a Gaussian smearing of 0.2 eV. Each energy had a search for lower electronic states. rev-vdW-DF2's also tested for a magnet, and the other methods have spin only where it found one. Wavenumbers are with the slab held still, so by the reduced mass the stretch of a bond to one of its atoms is too low, by up to about half where that atom is much the lighter. Reactants and products are each at their lowest found, and apart, from runs that aren't among those timed here. Atoms count as bonded within 1.22 times the sum of their covalent radii plus 0.1 Å, and hollows of different stacking aren't told apart.", "search": "The learned potential PET-MAD began 18 scans and 40 guesses with the bonds half made, and refined the lowest, which it also tried at 24 other places. Another learned potential climbed from 32 copies of the lowest tops. DFT tried 3 of the lowest paths, and a lower one may exist. Moves between sites and conformers are taken to be faster than the step. One calculator jumped between all these structures, which is the likely cause of any warning on its trajectory's energy.", "known_errors": ["Against 15 barriers of small molecules on Ru, Rh, Ir and NiAl, derived from measurements (three are those of functionals that match molecular beams, one of them RPBE), the mean absolute error was 0.41 eV (46% of the mean size) in rev-vdW-DF2, 0.50 (55%) in r²SCAN+rVV10, 0.35 (39%) in optB88-vdW and 0.16 (18%) in RPBE. On average rev-vdW-DF2 put the 7 from the gas 0.56 eV (77%) too low, the 5 splittings on the surface 0.29 eV (31%) too low and the 3 recombinations 0.28 eV (22%) too high. In rev-vdW-DF2, 29 differences between them of over 0.2 eV (0.87 on average) were 58% off, and 86% had the right sign. So rev-vdW-DF2 missed our pass mark (0.2 eV and 25%, with differences under 50% off and 85% right in sign). RPBE met it. Trends between faces are barely tested. No measured case had a halogen, a precursor or a large ligand, or was on Mo or a silicide.", "In all 26 whole reactions that were checked against tabulated enthalpies (of metal halides, carbonyls and RuO₄), all four methods put the way from the gaseous precursor to the film too far uphill, by a mean 1.6 to 1.9 eV a molecule (47% to 57% of the mean size). Their spread doesn't show this error, and how it's shared among the steps is unknown.", "A random 162 steps were searched again on PET-MAD alone, about three times as hard and from another seed. In rev-vdW-DF2 its top was over 0.1 eV lower (about 14% of a typical barrier) in 24, and that much higher in 11. Only 10 of the lower ones were converged saddles that lead to the products, and those were at most 0.5 eV lower.", "As a test of the program alone, VASP made r²SCAN+rVV10 single points on the same structures for 1099 steps of smaller fragments without spin. Its barriers differed from our DFT code's by a mean 0.004 eV (0.6% of their mean size), and by at most 0.03."], "outcome": "The top is a saddle that was converged on DFT's forces, with a negative curvature along its mode. DFT relaxations from its two sides gave the structures before and after it. Those could stop at 0.05 eV/Å, so either may be a shelf and no true minimum.", "top_above_the_reactants_eV": {"rev-vdW-DF2": 0.41, "r²SCAN+rVV10": 0.4, "optB88-vdW": 0.42, "RPBE": 0.41, "range": "0.02 eV, 5% of their mean size (0.02 eV without RPBE)"}, "reaction_energy_eV": {"rev-vdW-DF2": 0.43, "r²SCAN+rVV10": 0.41, "optB88-vdW": 0.43, "RPBE": 0.32, "range": "0.11 eV, 28% of their mean size (0.02 eV without RPBE)", "signs": "agree"}, "rates": {"about": "By transition-state theory, at kT/h over the highest in free energy of the top and the two sides, with no tunnelling, diffusion or count of equivalent paths. Where two fragments meet, a constant is per site, and is to be multiplied by both coverages. The adsorbate's atoms vibrate harmonically on a rigid slab, with imaginary modes and those under 50 cm⁻¹ raised to that, which understates the entropy of what is loosely bound.", "°C": [200, 300, 400], "forward": {"rev-vdW-DF2_zero_point_change_to_the_top_eV": -0.01, "rev-vdW-DF2_prefactor_over_the_top_at_300_°C_per_s": "1.4e+12", "log10_rate_constant_per_s": {"rev-vdW-DF2": [8.0, 8.7, 9.2], "r²SCAN+rVV10": [8.1, 8.8, 9.3], "optB88-vdW": [7.8, 8.6, 9.1], "RPBE": [7.9, 8.7, 9.2], "range": [0.3, 0.2, 0.2], "range_without_RPBE": [0.3, 0.2, 0.2]}}, "backward": {"rev-vdW-DF2_zero_point_change_to_the_top_eV": 0.0, "rev-vdW-DF2_prefactor_over_the_top_at_300_°C_per_s": "5.6e+11", "log10_rate_constant_per_s": {"rev-vdW-DF2": [12.0, 12.0, 12.0], "r²SCAN+rVV10": [11.9, 11.9, 11.9], "optB88-vdW": [11.9, 11.8, 11.8], "RPBE": [10.8, 11.0, 11.1], "range": [1.2, 1.0, 0.9], "range_without_RPBE": [0.1, 0.2, 0.2]}}}, "in_rev-vdW-DF2": {"apart": {"Al(CH3)Cl*": "Al to 4 Al and 1 Zr; Cl to 1 Al", "AlCl*": "Al to 5 Al", "CH3*": "C to 1 Al"}, "along_the_path": {"before": {"eV_against_the_top_on_the_structures_mesh": -0.02, "parting_Al1–C2_Å": 2.19, "bonded": "Al to 3 Al and 1 Zr; C to 1 Al"}, "top": {"eV_against_the_top_on_the_structures_mesh": 0.0, "parting_Al1–C2_Å": 2.5, "bonded": "Al to 3 Al and 1 Zr; C to 1 Al"}, "after": {"eV_against_the_top_on_the_structures_mesh": -0.07, "parting_Al1–C2_Å": 3.32, "bonded": "Al to 4 Al and 1 Zr; C to 1 Al"}}, "at_the_top": {"bonds_to_the_slab_Å": {"Al1–Al(s)": [2.68, 2.94, 3.02], "Al1–Zr(s)": [2.69], "C2–Al(s)": [2.09]}, "own_bonds_Å": {"Al1–C2": 2.5, "C2–H3": 1.11, "C2–H4": 1.1, "C2–H5": 1.1, "Al1–Cl6": 2.14}, "bader_charge_e": -0.82, "bader_charges_e": {"Al1": 0.77, "C2": -0.82, "H3": 0.03, "H4": 0.01, "H5": 0.01, "Cl6": -0.81}, "work_function_eV": {"clean": 4.21, "with_it": 4.38}, "d_band_centre_of_the_bonded_atoms_when_clean_eV": 1.24, "largest_move_of_a_slab_atom_Å": 0.21, "wavenumbers_cm-1": "77i 33 74 99 130 162 179 209 401 508 525 641 1188 1382 1396 2897 2952 2989", "structure_Å": "Al1 0.00 0.00 1.20; C2 2.25 -0.31 2.24; H3 3.30 -0.62 2.44; H4 2.17 0.71 2.63; H5 1.65 -0.98 2.88; Cl6 -0.95 0.31 3.09; Zr(s) -0.14 -0.13 -1.48; Al(s) 2.40 -0.64 0.19; Al(s) 0.36 -2.66 0.00; Al(s) -0.73 2.50 -0.31"}}, "run_times": ["a search for a fragment's poses with the learned potential PET-MAD (90 atoms): 779 s on 16 vCPUs (Intel Xeon).", "a search for a step's saddles with the learned potential PET-MAD (90 atoms): 1,353 s on 16 vCPUs (Intel Xeon).", "rev-vdW-DF2 search for a saddle and its ends in our DFT code, with the learned potential PET-MAD choosing the steps, 2 runs (90 atoms): 231 to 1,325 s each on 16 vCPUs (AMD EPYC, Intel Xeon).", "rev-vdW-DF2 relaxation of a slab in our DFT code (84 atoms): 34 s on 16 vCPUs (Intel Xeon).", "rev-vdW-DF2 single point on a slab in our DFT code, with a search for lower electronic states, 3 runs (84 to 90 atoms): 63 to 300 s each on 16 vCPUs (AMD EPYC, Intel Xeon).", "r²SCAN+rVV10 single point on a slab in our DFT code, with a search for lower electronic states, 2 runs (84 to 90 atoms): 99 to 117 s each on 16 vCPUs (AMD EPYC).", "optB88-vdW single point on a slab in our DFT code, with a search for lower electronic states, 2 runs (84 to 90 atoms): 38 to 56 s each on 16 vCPUs (AMD EPYC).", "RPBE single point on a slab in our DFT code, with a search for lower electronic states, 2 runs (84 to 90 atoms): 31 to 46 s each on 16 vCPUs (AMD EPYC, Intel Xeon).", "searches for saddles and their ends with a learned potential, and not DFT (90 atoms): 9 s on one shared H100.", "rev-vdW-DF2 force constants of an adsorbate by finite differences in our DFT code (90 atoms): 377 s on 16 vCPUs (AMD EPYC)."]}